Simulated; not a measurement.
{"formula": "MgGa2", "space_group": "P6/mmm", "property": "electric field gradients and quadrupole couplings", "method": {"name": "r²SCAN", "program": "dft", "known_error": "In our tests on 74 crystals, 83 quadrupole couplings of various elements lay typically 10% from the measured ones, and within 25% four times in five, though small ones can be far off."}, "notes": ["The gradients are for atoms at rest. Vzz is the tensor's principal value of largest size. A coupling is the size of eQVzz/h, for the isotope's tabulated quadrupole moment Q (Stone, IAEA, INDC(NDS)-0833, 2021)."], "caution": "Some of these results are doubtful; see the notes after them.", "structure": {"cell": {"a": 4.535, "c": 3.04}, "sites": [["Mg", "1a", 0, 0, 0], ["Ga", "2d", "1/3", "2/3", 0.5]], "relaxed_in": "r²SCAN", "starting_structure": "a guess, made by putting other elements into another crystal's structure, and relaxing or resizing it with learned potentials"}, "values": {"sites": {"Mg": {"Vzz_1e21_V_per_m2": -0.36, "asymmetry": 0.0, "isotope": "25Mg", "quadrupole_coupling_size_MHz": 1.76, "highest_NQR_line_MHz": 0.527}, "Ga": {"Vzz_1e21_V_per_m2": 4.36, "asymmetry": 0.0, "Vzz_axis": "along c", "isotope": "69Ga", "quadrupole_coupling_size_MHz": 18.0, "highest_NQR_line_MHz": 9.01}}}, "ground_state": {"method": "r²SCAN", "program": "dft", "energy_above_hull_meV_per_atom": 62, "magnetic_order": "none"}, "notes_on_the_results": {"notes": ["By Löwdin's projections, Ga's p orbital along the axis of Vzz holds 0.74 electrons, and the two across it 0.86 each on average. These counts move charge from anions to cations, so they compare only between sites with like neighbours, and to about 0.03 electron. In our tests an imbalance of under 0.2 electron followed the gradient poorly.", "At Mg, a coarser mesh of k-points may change the gradient by up to a quarter, or by 0.04 × 10²¹ V/m² where it is small.", "The remaining notes are on the crystal's structure and ground state.", "The crystal lies 62 meV per atom above another structure of this formula, a measured one (COD 1523559) in space group P6_3/mmc."]}, "run_times": {"this_property": ["r²SCAN single point with electric field gradients (3 atoms, 23,125 k-points): 8 s on 16 vCPUs (Intel Xeon).", "r²SCAN single point with electric field gradients (3 atoms, 8,748 k-points): 16 s on 4 vCPUs (Intel Xeon).", "r²SCAN single point (3 atoms, 4,950 k-points): 10 s on 4 vCPUs (Intel Xeon).", "Together these used 3.9 vCPU-minutes."]}}